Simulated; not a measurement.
{"formula": "CaLa2RuO6", "space_group": "P2_1/c", "property": "infrared spectrum", "method": {"name": "r²SCAN, from the harmonic vibrations at Γ and the Born charges, with those charges from Berry phases, and with the electronic permittivity in HSE06", "program": "dft", "known_error": "In our tests of r²SCAN on 200 measured infrared and Raman lines of 41 crystals, half of the frequencies were within 1.6% and nine in ten within 7%, soft ones worst, but no intensity was compared with a measurement; none of those tests was on a magnet."}, "notes": ["In our tests HSE06's electronic permittivity was 5% below the measured one in MnO, and 7 to 25% below PBEsol+U's in four oxides.", "By symmetry, the optical modes are 12Ag + 12Bg, seen in Raman spectra alone; and 17Au + 16Bu, seen in infrared spectra alone.", "Only a few kinds of bond are examined in naming a mode's motion, so it may also stretch others.", "The lines are at their harmonic, transverse frequencies. Stability away from Γ wasn't calculated. Intensities are areas, averaged over directions and for a mole of the formula as it's written. A relative one has the largest as 100, and is null where symmetry forbids the line. Brackets give the direction of the field that is absorbed. Only the main shares of the kinetic energy are given.", "The remaining notes are on the crystal's structure and ground state.", "r²SCAN can choose the wrong magnetic order, or give one to a crystal that really has none."], "caution": "Some of these results are doubtful; see the notes after them.", "structure": {"cell": {"a": 5.694, "b": 5.899, "c": 9.863, "beta": 124.31}, "sites": [["Ca", "2a", 0, 0, 0], ["La", "4e", 0.2669, 0.0605, 0.7516], ["Ru", "2d", 0.5, 0, 0.5], ["O", "4e", 0.1579, 0.0364, 0.2677], ["O", "4e", 0.2638, 0.6811, 0.0503], ["O", "4e", 0.3821, 0.2137, 0.0628]], "relaxed_in": "r²SCAN", "starting_structure": "a calculated one from the Alexandria database"}, "values": {"infrared_active_lines": 33, "strongest_line_cm-1": 504, "its_intensity_km_per_mol": 1253, "total_intensity_km_per_mol": 9755, "highest_polar_longitudinal_frequency_cm-1": 675, "lines": [{"frequency_cm-1": 77, "symmetry": "Au (∥ b)", "relative_intensity": 0, "raman_active": false, "kinetic_energy": "La 83%"}, {"frequency_cm-1": 88, "symmetry": "Ag", "relative_intensity": null, "raman_active": true, "kinetic_energy": "La 92%"}, {"frequency_cm-1": 96, "symmetry": "Bg", "relative_intensity": null, "raman_active": true, "kinetic_energy": "La 95%"}, {"frequency_cm-1": 107, "symmetry": "Au (∥ b)", "relative_intensity": 4, "raman_active": false, "kinetic_energy": "La 80%"}, {"frequency_cm-1": 112, "symmetry": "Bg", "relative_intensity": null, "raman_active": true, "kinetic_energy": "La 74%, O 26%"}, {"frequency_cm-1": 112, "symmetry": "Ag", "relative_intensity": null, "raman_active": true, "kinetic_energy": "La 85%, O 15%"}, {"frequency_cm-1": 117, "symmetry": "Bu (⊥ b)", "relative_intensity": 1, "raman_active": false, "kinetic_energy": "La 85%"}, {"frequency_cm-1": 120, "symmetry": "Ag", "relative_intensity": null, "raman_active": true, "kinetic_energy": "La 90%"}, {"frequency_cm-1": 126, "symmetry": "Bu (⊥ b)", "relative_intensity": 28, "raman_active": false, "kinetic_energy": "O 39%, Ru 35%, La 22%", "motion": "shifts RuO₆ groups"}, {"frequency_cm-1": 140, "symmetry": "Au (∥ b)", "relative_intensity": 0, "raman_active": false, "kinetic_energy": "Ru 37%, O 31%, La 16%", "motion": "shifts RuO₆ groups"}, {"frequency_cm-1": 147, "symmetry": "Bu (⊥ b)", "relative_intensity": 29, "raman_active": false, "kinetic_energy": "Ru 33%, La 30%, O 23%"}, {"frequency_cm-1": 147, "symmetry": "Bg", "relative_intensity": null, "raman_active": true, "kinetic_energy": "La 98%"}, {"frequency_cm-1": 153, "symmetry": "Au (∥ b)", "relative_intensity": 24, "raman_active": false, "kinetic_energy": "Ru 40%, La 30%, O 19%", "motion": "shifts RuO₆ groups"}, {"frequency_cm-1": 154, "symmetry": "Bu (⊥ b)", "relative_intensity": 32, "raman_active": false, "kinetic_energy": "Ru 36%, La 32%, O 22%"}, {"frequency_cm-1": 176, "symmetry": "Au (∥ b)", "relative_intensity": 11, "raman_active": false, "kinetic_energy": "Ru 57%, O 19%, La 17%", "motion": "shifts RuO₆ groups"}, {"frequency_cm-1": 188, "symmetry": "Bg", "relative_intensity": null, "raman_active": true, "kinetic_energy": "O 84%, La 16%", "motion": "turns RuO₆ groups"}, {"frequency_cm-1": 196, "symmetry": "Ag", "relative_intensity": null, "raman_active": true, "kinetic_energy": "O 85%, La 15%", "motion": "turns RuO₆ groups"}, {"frequency_cm-1": 221, "symmetry": "Ag", "relative_intensity": null, "raman_active": true, "kinetic_energy": "O 89%", "motion": "turns RuO₆ groups"}, {"frequency_cm-1": 234, "symmetry": "Bg", "relative_intensity": null, "raman_active": true, "kinetic_energy": "O 98%", "motion": "turns RuO₆ groups"}, {"frequency_cm-1": 240, "symmetry": "Au (∥ b)", "relative_intensity": 14, "raman_active": false, "kinetic_energy": "Ca 63%, O 30%"}, {"frequency_cm-1": 259, "symmetry": "Bu (⊥ b)", "relative_intensity": 5, "raman_active": false, "kinetic_energy": "Ca 60%, O 20%"}, {"frequency_cm-1": 260, "symmetry": "Au (∥ b)", "relative_intensity": 9, "raman_active": false, "kinetic_energy": "O 83%", "motion": "bends RuO₆ groups"}, {"frequency_cm-1": 267, "symmetry": "Ag", "relative_intensity": null, "raman_active": true, "kinetic_energy": "O 97%", "motion": "bends RuO₆ groups"}, {"frequency_cm-1": 275, "symmetry": "Bg", "relative_intensity": null, "raman_active": true, "kinetic_energy": "O 92%", "motion": "turns RuO₆ groups"}, {"frequency_cm-1": 279, "symmetry": "Au (∥ b)", "relative_intensity": 0, "raman_active": false, "kinetic_energy": "O 72%, Ca 17%", "motion": "bends RuO₆ groups"}, {"frequency_cm-1": 279, "symmetry": "Bu (⊥ b)", "relative_intensity": 26, "raman_active": false, "kinetic_energy": "Ca 65%, O 31%"}, {"frequency_cm-1": 286, "symmetry": "Bu (⊥ b)", "relative_intensity": 37, "raman_active": false, "kinetic_energy": "Ca 45%, O 43%"}, {"frequency_cm-1": 288, "symmetry": "Au (∥ b)", "relative_intensity": 18, "raman_active": false, "kinetic_energy": "Ca 72%, O 20%"}, {"frequency_cm-1": 300, "symmetry": "Bg", "relative_intensity": null, "raman_active": true, "kinetic_energy": "O 98%", "motion": "bends RuO₆ groups"}, {"frequency_cm-1": 303, "symmetry": "Au (∥ b)", "relative_intensity": 10, "raman_active": false, "kinetic_energy": "O 52%, Ca 30%", "motion": "stretches La–O"}, {"frequency_cm-1": 305, "symmetry": "Bu (⊥ b)", "relative_intensity": 11, "raman_active": false, "kinetic_energy": "O 74%", "motion": "bends RuO₆ groups"}, {"frequency_cm-1": 308, "symmetry": "Bu (⊥ b)", "relative_intensity": 0, "raman_active": false, "kinetic_energy": "O 68%, Ru 16%", "motion": "bends RuO₆ groups"}, {"frequency_cm-1": 326, "symmetry": "Ag", "relative_intensity": null, "raman_active": true, "kinetic_energy": "O 98%", "motion": "turns RuO₆ groups"}, {"frequency_cm-1": 328, "symmetry": "Au (∥ b)", "relative_intensity": 6, "raman_active": false, "kinetic_energy": "O 57%, Ca 27%", "motion": "bends RuO₆ groups"}, {"frequency_cm-1": 345, "symmetry": "Bu (⊥ b)", "relative_intensity": 31, "raman_active": false, "kinetic_energy": "O 45%, Ca 28%, Ru 24%", "motion": "bends RuO₆ groups"}, {"frequency_cm-1": 347, "symmetry": "Au (∥ b)", "relative_intensity": 26, "raman_active": false, "kinetic_energy": "O 71%, Ru 26%", "motion": "bends RuO₆ groups"}, {"frequency_cm-1": 359, "symmetry": "Bu (⊥ b)", "relative_intensity": 39, "raman_active": false, "kinetic_energy": "O 64%, Ru 22%", "motion": "bends RuO₆ groups"}, {"frequency_cm-1": 367, "symmetry": "Ag", "relative_intensity": null, "raman_active": true, "kinetic_energy": "O 100%", "motion": "bends RuO₆ groups"}, {"frequency_cm-1": 373, "symmetry": "Bu (⊥ b)", "relative_intensity": 82, "raman_active": false, "kinetic_energy": "O 75%, Ru 20%", "motion": "bends RuO₆ groups"}, {"frequency_cm-1": 378, "symmetry": "Ag", "relative_intensity": null, "raman_active": true, "kinetic_energy": "O 100%", "motion": "bends RuO₆ groups"}, {"frequency_cm-1": 387, "symmetry": "Au (∥ b)", "relative_intensity": 17, "raman_active": false, "kinetic_energy": "O 75%", "motion": "bends RuO₆ groups"}, {"frequency_cm-1": 387, "symmetry": "Bg", "relative_intensity": null, "raman_active": true, "kinetic_energy": "O 99%", "motion": "bends RuO₆ groups"}, {"frequency_cm-1": 410, "symmetry": "Ag", "relative_intensity": null, "raman_active": true, "kinetic_energy": "O 99%", "motion": "stretches Ru–O antisymmetrically"}, {"frequency_cm-1": 437, "symmetry": "Au (∥ b)", "relative_intensity": 11, "raman_active": false, "kinetic_energy": "O 82%, Ca 16%", "motion": "bends RuO₆ groups"}, {"frequency_cm-1": 444, "symmetry": "Bu (⊥ b)", "relative_intensity": 0, "raman_active": false, "kinetic_energy": "O 97%", "motion": "bends RuO₆ groups"}, {"frequency_cm-1": 451, "symmetry": "Bg", "relative_intensity": null, "raman_active": true, "kinetic_energy": "O 99%", "motion": "bends RuO₆ groups"}, {"frequency_cm-1": 480, "symmetry": "Bu (⊥ b)", "relative_intensity": 15, "raman_active": false, "kinetic_energy": "O 87%", "motion": "stretches Ru–O antisymmetrically"}, {"frequency_cm-1": 481, "symmetry": "Au (∥ b)", "relative_intensity": 77, "raman_active": false, "kinetic_energy": "O 87%", "motion": "stretches Ru–O antisymmetrically"}, {"frequency_cm-1": 502, "symmetry": "Bg", "relative_intensity": null, "raman_active": true, "kinetic_energy": "O 98%", "motion": "stretches Ru–O antisymmetrically"}, {"frequency_cm-1": 504, "symmetry": "Bu (⊥ b)", "relative_intensity": 100, "raman_active": false, "kinetic_energy": "O 86%", "motion": "stretches Ru–O antisymmetrically"}, {"frequency_cm-1": 512, "symmetry": "Ag", "relative_intensity": null, "raman_active": true, "kinetic_energy": "O 100%", "motion": "stretches Ru–O antisymmetrically"}, {"frequency_cm-1": 522, "symmetry": "Au (∥ b)", "relative_intensity": 32, "raman_active": false, "kinetic_energy": "O 85%", "motion": "stretches Ru–O antisymmetrically"}, {"frequency_cm-1": 524, "symmetry": "Bu (⊥ b)", "relative_intensity": 80, "raman_active": false, "kinetic_energy": "O 87%", "motion": "stretches Ru–O antisymmetrically"}, {"frequency_cm-1": 544, "symmetry": "Au (∥ b)", "relative_intensity": 1, "raman_active": false, "kinetic_energy": "O 83%, Ru 16%", "motion": "stretches Ru–O antisymmetrically"}, {"frequency_cm-1": 563, "symmetry": "Bg", "relative_intensity": null, "raman_active": true, "kinetic_energy": "O 99%", "motion": "stretches Ru–O antisymmetrically"}, {"frequency_cm-1": 627, "symmetry": "Bg", "relative_intensity": null, "raman_active": true, "kinetic_energy": "O 100%", "motion": "stretches Ru–O symmetrically"}, {"frequency_cm-1": 655, "symmetry": "Ag", "relative_intensity": null, "raman_active": true, "kinetic_energy": "O 100%", "motion": "stretches Ru–O symmetrically"}]}, "ground_state": {"method": "r²SCAN", "program": "dft", "energy_above_hull_meV_per_atom": 8, "magnetic_order": "ferromagnetic"}, "notes_on_the_results": {"notes": ["The second strongest line, at 373 cm⁻¹, is 82% as strong as the strongest, so a small error could make them change places.", "The Born charges, as means over directions and each element's atoms, are 2.84 for Ca, 4.32 for La, 3.86 for Ru and −2.56 for O. A line's dipole needn't follow from the mean Born charges, since their principal values run from −3.74 to −1.55 for O.", "The remaining notes are on the crystal's structure and ground state.", "Without a U, the gap in r²SCAN of a compound with moments on an open d shell can be several times too narrow.", "The ground state leaves out spin–orbit coupling, which is strong on Ru, and can change or remove the moments, and with them the order and any gap."]}, "run_times": {"this_property": ["r²SCAN finite-difference Γ-point phonons with their ground state (20 atoms, 150 k-points, spin-polarised): 13 min on 16 vCPUs (AMD EPYC).", "r²SCAN single point with Berry-phase polarisation, 31 runs (20 atoms, 245 k-points, spin-polarised): 45 s to 3.3 min each on 16 vCPUs, summing to 72 min.", "HSE06 single point (20 atoms, 36 k-points, spin-polarised): 1.7 min on 16 vCPUs (Intel Xeon).", "HSE06 DFPT permittivity and Born charges with their ground state (20 atoms, 36 k-points, further k-points of its own for the field's response, spin-polarised): 11 min on 32 vCPUs (Intel Xeon).", "Together these used 29 vCPU-hours."]}}